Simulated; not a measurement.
{"formula": "K2MnBr4Cl2", "space_group": "I4/mmm", "property": "magnetocrystalline anisotropy and orbital moments", "method": {"name": "r²SCAN with spin–orbit coupling, in the projected form, by second variation", "program": "dft", "known_error": "On insulators with first-row d³ or high-spin d⁵ ions in our tests, it missed the measured anisotropy by up to 0.35 meV per magnetic atom. On eight of those in the DFT code, second variation missed by up to 0.13 meV, which was half of that crystal's measured value, and gave the wrong sign for one with a tiny anisotropy. r²SCAN has no unique form for spins that can tilt. On 60 random magnets with small cells, in the DFT code but with older PAW data and coarser k-meshes, the spin–orbit part in its multicollinear form, which we trust less, differed from the projected form's by a median of 21%, and had the other sign for 6. In the projected form, second variation came within 10% of self-consistent runs for 56 of the 58 of those that had both."}, "notes": ["In the calculated order, spins are opposed in half of the Mn–Mn pairs at 7.03 Å and in all at 7.14 Å. The real crystal's pattern can be another.", "None of the insulators with first-row d³ or high-spin d⁵ ions that we set against measurement had a measured anisotropy over 0.3 meV per magnetic atom. Where the calculated one was larger, PBE and r²SCAN have differed by as much as a factor of two or three.", "The anisotropy is for 0 K, and includes the dipolar energy. We haven't tested the orbital moments against measurements.", "The remaining notes are on the crystal's structure and ground state.", "In our tests on five chlorides and bromides, the gap in r²SCAN with a U was up to 1.5 eV too narrow.", "r²SCAN+U+rVV10 can choose the wrong magnetic order, or give one to a crystal that really has none."], "structure": {"cell": {"a": 7.135, "c": 9.785}, "sites": [["K", "4d", 0, 0.5, 0.25], ["Mn", "2a", 0, 0, 0], ["Br", "8h", 0.2449, 0.2449, 0], ["Cl", "4e", 0, 0, 0.2331]], "relaxed_in": "r²SCAN+U+rVV10 (U = 1.7 eV on Mn)", "starting_structure": "a calculated one from the Alexandria database"}, "values": {"anisotropy_constant_MJ_per_m3": 0.43, "anisotropy_energy_meV_per_magnetic_atom": 0.67, "easy_axis": "c", "hard_axis": "[1 −1 0]", "direction_is_clear_of_the_known_error": true, "orbital_moments_μB": {"spins along c": {"Mn": 0.048, "Br": 0.015}, "spins along [110]": {"Mn": 0.017, "Br": 0.008}}}, "ground_state": {"method": "r²SCAN+U+rVV10", "program": "dft", "energy_above_hull_meV_per_atom": 62, "magnetic_order": "antiferromagnetic"}, "notes_on_the_results": {"notes": ["Spin–orbit coupling is added to the collinear state by second variation. In r²SCAN the spin moments within atomic spheres are Mn ±3.05, Br ±0.04 μB. This calculation leaves out the U, so its moments and gap differ from the ground state's. Without spin–orbit coupling, and on a rough k-mesh, the gap is about 0.6 eV.", "The easiest direction is c. Spins along [110] cost 0.67 meV per magnetic atom more, and along [1 −1 0], the hardest, 0.76. The barrier between the first two is K = 0.43 MJ/m³. The order has less symmetry than the crystal, and this is for the domain whose spins are reversed by the shortest step along [1 −1 1] and kept by that along [111].", "In meV per magnetic atom, the energy along [110] less that along c is made of +0.67 from spin–orbit coupling in second variation and +0.00 from the dipolar fields between the atoms (without a sample's shape). Half the change in each element's spin–orbit energy is K +0.00, Mn −0.10, Br +0.77, Cl −0.06. That splits what two elements cause together equally between them, and would add up to the first part if second order were exact.", "Orbital moments are means over a site's atoms, projected on orthogonalised (Löwdin) atomic orbitals, in second variation, and positive where parallel to the atom's spin.", "The dipolar part is summed over the spin density of the run without spin–orbit coupling. It leaves out each atom's field on itself, taking an atom to be all the points that lie nearest to it.", "In its projected form, r²SCAN sees the spin density only along the direction that is being tested, so a tilt of the spins away from that direction has no exchange field.", "The finest k-mesh has 256 points, with a smearing of 0.05 eV. The directions are compared by their free energies at that smearing. The PAW data and the cutoff, of 528 eV, are the defaults of the DFT code."]}, "run_times": {"this_property": ["r²SCAN single point (18 atoms, 32 k-points, spin-polarised): 13 s on 4 vCPUs (Intel Xeon).", "NumPy and SciPy, dipolar sum over the spin density: 12 s on 4 vCPUs (Intel Xeon).", "r²SCAN single point with force-theorem magnetic anisotropy, continued from the converged state, 2 runs (18 atoms, 32 k-points, spin-polarised): 52 s and 2.4 min (256-point k-mesh for the non-self-consistent bands) on 4 vCPUs (Intel Xeon).", "Together these used 15 vCPU-minutes."]}}